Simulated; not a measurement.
{"formula": "Hf7ZrO16", "space_group": "P1", "property": "spin–orbit splittings at the band edges", "method": {"name": "r²SCAN with spin–orbit coupling", "program": "dft", "known_error": "In our tests on 11 semiconductors with no atom heavier than tellurium, r²SCAN's split-off energies were typically 5% under the measured ones (in Carrier and Wei, arXiv:cond-mat/0403409), while its gaps are usually too narrow, and its spin splittings have had only one test against measurement (Sakano et al., arXiv:1205.3005)."}, "notes": ["The bands, and so the gap, were made self-consistent with spin–orbit coupling, with no atom moved.", "Coordinates of k are in the reciprocal axes of the conventional cell.", "The remaining notes are on the crystal's structure and ground state.", "The gap in r²SCAN is typically 20 to 30% too narrow, by our tests."], "values": {"r²SCAN_gap_without_the_coupling_eV": 4.77, "r²SCAN_gap_with_the_coupling_eV": 4.73, "valence_top_at": "near k = (0.01, 0.01, −0.02)", "conduction_bottom_at": "near k = (0.08, −0.17, 0.29)", "valence_spin_splitting_meV": 1, "valence_spin_splitting_coefficient_α_eV_Å": 0.06, "conduction_spin_splitting_meV": 59}, "structure": {"cell": {"a": 7.137, "b": 7.146, "c": 7.276, "alpha": 119.25, "beta": 119.16, "gamma": 90.33}, "sites": [["Hf", "1a", 0, 0, 0], ["Hf", "1a", 0.0167, 0.0165, 0.4999], ["Hf", "1a", 0.0326, 0.5323, 0.5653], ["Hf", "1a", 0.0493, 0.5493, 0.065], ["Hf", "1a", 0.4997, 0.4991, 0.0001], ["Hf", "1a", 0.5324, 0.0313, 0.5646], ["Hf", "1a", 0.5497, 0.0486, 0.0646], ["Zr", "1a", 0.5174, 0.5161, 0.5013], ["O", "1a", 0.0004, 0.8604, 0.6645], ["O", "1a", 0.1216, 0.3709, 0.7642], ["O", "1a", 0.1782, 0.928, 0.3012], ["O", "1a", 0.1861, 0.5481, 0.398], ["O", "1a", 0.3207, 0.1787, 0.1639], ["O", "1a", 0.3693, 0.7268, 0.8975], ["O", "1a", 0.389, 0.1384, 0.8005], ["O", "1a", 0.4096, 0.6602, 0.2634], ["O", "1a", 0.5011, 0.359, 0.6654], ["O", "1a", 0.6224, 0.8726, 0.7653], ["O", "1a", 0.6784, 0.4272, 0.2992], ["O", "1a", 0.6877, 0.0481, 0.3991], ["O", "1a", 0.8202, 0.6811, 0.1643], ["O", "1a", 0.8688, 0.2279, 0.8988], ["O", "1a", 0.8918, 0.6402, 0.802], ["O", "1a", 0.9104, 0.1598, 0.2646]], "relaxed_in": "r²SCAN", "starting_structure": "an ordered model of a disordered alloy, made by putting other elements into a structure from the Materials Project or the Crystallography Open Database and relaxing it with the learned potential PET-OMat"}, "ground_state": {"method": "r²SCAN", "program": "dft", "energy_above_hull_meV_per_atom": 20, "magnetic_order": "none"}, "notes_on_the_results": {"notes": ["Without the coupling, the valence edge at Γ has three levels within 195 meV. With it, the second pair of levels there lies 64 meV lower than the first, and the third 202 meV lower. The closest fit to one threefold level has a split-off energy of 44 meV. That doesn't count as a value, since unrelated levels can fit so small an energy by chance.", "Without the coupling, the conduction edge isn't a threefold level that lies clear of the other bands, so it gets no split-off energy.", "Spins at the valence edge: the band's two branches lie 1.4 meV apart. The edge lies 0.019 Å⁻¹ from Γ, where time reversal makes them meet, and under 1 meV higher than the band there. Near Γ they part by 2αk, with a linear coefficient α of 0.06 eV Å roughly along [1 1 2] and next to nothing across it. The spins mix Rashba's pattern with Dresselhaus's. Their component along any one axis makes up at most 87% of their squared length, with each direction of k weighted by its splitting squared. By the same measure, Rashba's pattern makes up 82%.", "Spins at the conduction edge: the band's two branches lie 59 meV apart, with their spins roughly along [3 3 2]. The edge is a valley away from the k-points at which time reversal makes them meet, so it has no linear coefficient. Of such points the band comes nearest to the edge at the zone-boundary point k = (0, 0, 0.5), 126 meV higher, near which its branches part by 2αk, with α of 0.35 eV Å roughly along [1 3 1], 0.16 roughly along [1 1 3], and next to nothing at right angles to both."]}, "run_times": {"this_property": ["r²SCAN+SOC single point with band energies (24 atoms, 48 k-points, with a search for the band edges over many further k-points): 2.5 min on 16 vCPUs (AMD EPYC)."]}}